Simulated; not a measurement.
{"formula": "Ta2MoS6", "space_group": "C2/m", "property": "Bader charges", "method": {"name": "r²SCAN+rVV10, with Bader's analysis of the density", "program": "our DFT code", "known_error": "In our tests on over 100 crystals, our DFT code's and VASP's mean charges of an element differed by 0.01 e in the median, and by about 0.3 e at most, in perchlorates, where our DFT code's match a calculation with all the electrons."}, "notes": ["Sites are numbered by element in the order of the structure's list, and are given only where an element's atoms differ by 0.05 e or more.", "A Bader charge is not an oxidation state: in a salt it's usually smaller, and in an alloy it also counts how the atoms share the space.", "Our own script averages the atoms' charges, and gives any maximum of the density on a bond between two like atoms of a non-metal or metalloid to those atoms.", "Electrons between the atoms, as in an electride, count as an atom's unless the density has a maximum there.", "The values leave out spin–orbit coupling."], "values": {"mean_charges_e": {"Ta": 2.04, "Mo": 1.18, "S": -0.88}, "charges_of_unlike_sites_e": {"S1": -0.87, "S2": -0.95, "S3": -0.81}, "mean_basin_volumes_Å3": {"Ta": 11.7, "Mo": 13.2, "S": 23.3}}, "structure": {"cell": {"a": 15.617, "b": 3.367, "c": 7.124, "beta": 109.67}, "sites": [["Ta", "4i", 0.35, 0, 0.7008], ["Mo", "2a", 0, 0, 0], ["S", "4i", 0.1681, 0, 0.0736], ["S", "4i", 0.1722, 0, 0.5663], ["S", "4i", 0.4925, 0, 0.2463]], "relaxed_in": "r²SCAN+rVV10", "starting_structure": "a calculated one from the Alexandria database"}, "ground_state": {"method": "r²SCAN+rVV10", "program": "our DFT code", "energy_above_hull_meV_per_atom": 63, "magnetic_order": "none"}, "notes_on_the_results": {"notes": ["The remaining notes are on the crystal's structure and ground state.", "Another structure of this formula, one from the Materials Project in space group Cm, lies 47 meV per atom below the crystal."]}, "run_times": {"this_property": ["Our DFT code, r²SCAN+rVV10 single point with Bader charges (9 atoms, 525 k-points): 11 s on 16 vCPUs (AMD EPYC)."]}}